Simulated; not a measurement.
{"formula": "CuVF6", "space_group": "P-1", "property": "lattice thermal conductivity", "of": {"temperature_K": 600}, "method": {"name": "the phonons' Boltzmann equation with three-phonon, four-phonon and isotope scattering but none by spins, and wave-like tunnelling between branches, on forces from r²SCAN", "program": "The DFT code, phono3py 4.13 and FourPhonon 1.3, with our own scripts for the force constants", "known_error": "In our tests near 300 K, some in PBEsol, crystals that were too anharmonic for this method or had imaginary modes came out at 0.3 to 4 times the measured value."}, "notes": ["The crystal is taken as perfectly ordered, and any mixing of its elements on one kind of site, as in a solid solution, would usually lower the conductivity, and greatly if their masses differ widely.", "The forces are those of the ferrimagnetic state that was calculated, at 0 K. Heat that the spins carry is left out, and so is their scattering of phonons. That scattering would lower the lattice's part, above all where the spins are disordered. In our test at 300 K, MnF₂, MnO and MnTe, and NiO and Fe₂O₃ with a U, came out at 0.7 to 1.4 times their measured conductivities, but Cr₂O₃ at 3.4 times.", "An element's sites are numbered in the order in which the structure lists them.", "Wavevectors q are in the reciprocal axes of the conventional cell.", "The remaining notes are on the crystal's structure and ground state.", "r²SCAN can choose the wrong magnetic order, or give one to a crystal that really has none."], "caution": "Some of these results are doubtful; see the notes after them.", "values": {"conductivity_W_per_m_K": null}, "structure": {"cell": {"a": 4.877, "b": 4.982, "c": 5.212, "alpha": 116.43, "beta": 89.97, "gamma": 117.69}, "sites": [["Cu", "1a", 0, 0, 0], ["V", "1f", 0.5, 0, 0.5], ["F", "2i", 0.1286, 0.8819, 0.2614], ["F", "2i", 0.2612, 0.8753, 0.7536], ["F", "2i", 0.4114, 0.5625, 0.2769]], "relaxed_in": "r²SCAN", "starting_structure": "a calculated one, made by putting other elements into a structure from the Materials Project or the Crystallography Open Database and relaxing it with the learned potential PET-OMat"}, "ground_state": {"method": "r²SCAN", "program": "dft", "energy_above_hull_meV_per_atom": 0, "magnetic_order": "ferrimagnetic"}, "notes_on_the_results": {"notes": ["The conductivity isn't settled, since at 600 K the calculated widths of its phonons are on average 8.2% of their frequencies, and we trust this perturbation theory only up to 8%. The fitted force constants give no imaginary phonon.", "The solution itself came to 2.16 W/(m K), as a mean over directions. That and the figures below may be far off, and count as no values. In our tests, crystals that were too anharmonic mostly came out at 0.4 to 0.9 times their measured conductivities, but CuI at 4 times. The force constants were fitted to the forces in 178 randomly displaced supercells, with Born charges found by perturbation theory with PBEsol+U, on the crystal as relaxed in that, with a U of 7 eV on Cu and 2.4 eV on V.", "By direction, the solution came to 2.23 W/(m K) along a, 1.76 along b and 3.08 along c, and its principal values are 1.18, 2.22 and 3.09. The lowest lies 2° from the normal to a and c.", "The heat capacity is 3.23 MJ/(m³ K). In displacements as large as classical thermal motion's, the cubic forces are 28% of the harmonic ones. The strongest bonds set that figure, which says little of a loosely held atom. Over all the modes, most of which carry little heat, the phonons' widths are on average 8.2% of their frequencies. Four-phonon collisions make 28% of the scattering of those that carry the heat.", "Half of the heat is carried by phonons below 68 cm⁻¹, and nine tenths below 384, in a spectrum that reaches 756. Half is carried by free paths of over 4.1 nm, in modes that hold 2.1% of the heat capacity. Half is carried by phonons that are faster than 2.7 km/s, and half by those that live longer than 1.4 ps. These medians follow whichever modes still carry the heat, so more scattering can raise them. Those figures are of the mean over directions. In the worst one, half of the heat is carried by modes that hold 0.84% of the heat capacity, and the carriers' velocities have a median component that way of 1.8 km/s, and their lifetimes a median of 1.4 ps. In the best, those are 1.1%, 2.3 km/s and 1.6 ps.", "By frequency, in steps of 100 cm⁻¹ from zero, the shares of the heat are 68, 11, 5, 7, 2 and 3%, with 4% above 600. By branch, counted from the lowest at each wavevector, the first 6 carry 25, 27, 18, 2, 1 and 1%, and the other 18 together 25%.", "These are the 8 modes with the largest shares of the heat on this mesh of 1,331 wavevectors, each with its number of equivalent wavevectors, its frequency, speed and lifetime, and their joint share: branch 3 at q = (0, 0, 1/11), ×2, 35 cm⁻¹, 5.4 km/s, 8.0 ps, 1.6%; branch 3 at q = (0, 1/11, −1/11), ×2, 32 cm⁻¹, 5.3 km/s, 6.8 ps, 1.4%; branch 2 at q = (0, 1/11, −1/11), ×2, 27 cm⁻¹, 4.3 km/s, 8.2 ps, 1.1%; branch 2 at q = (1/11, 0, 0), ×2, 26 cm⁻¹, 3.8 km/s, 9.7 ps, 1.1%; branch 3 at q = (1/11, 0, 0), ×2, 28 cm⁻¹, 4.2 km/s, 8.2 ps, 1.1%; branch 2 at q = (0, 0, 1/11), ×2, 25 cm⁻¹, 4.1 km/s, 7.8 ps, 0.9%; branch 3 at q = (1/11, −1/11, 0), ×2, 29 cm⁻¹, 4.4 km/s, 6.0 ps, 0.9%; branch 2 at q = (1/11, 0, −1/11), ×2, 22 cm⁻¹, 2.7 km/s, 16 ps, 0.8%. The modes nearest Γ also stand for the longer waves that the mesh misses, so their shares, and those of the lowest frequencies, depend on the mesh. The four-phonon rates are sampled at random, so the lifetime and share of a mode that is scattered mostly that way can be far off.", "It would be 33% higher without four-phonon scattering, the same with one isotope of each element, and the same by relaxation times, which treat every collision as resisting the flow. Tunnelling between modes gives 26% of it, or 0.57 W/(m K), which is left out of the shares of the heat above. Our own correction for the longest sound waves, which phono3py's mesh samples poorly, gives 6% of the conductivity. In grains of 100 nm, whose walls scatter every phonon, it is 2.02 W/(m K), or 94% as much. That includes 0.57 W/(m K) of tunnelling, which was calculated again with the walls' scattering added to the modes' widths. Of the heat in those grains, tunnelling aside, half is carried below 73 cm⁻¹ and nine tenths below 394, and the lowest three branches carry 68%. With tunnelling, the conductivity within such a grain is 2.10 W/(m K) along a, 1.66 along b and 2.85 along c. Tunnelling isn't calculated again for the mean values without four-phonon scattering and with one isotope of each element, but is held at 0.57 W/(m K).", "By the fitted force constants, the lowest optical mode at Γ is 120 cm⁻¹, with 100% of its kinetic energy on F (39% on F1 and 37% on F3); and the lowest mode of the waves that double the cell, at q = (0, 1/2, 0), is 50 cm⁻¹, with 43% of its kinetic energy on F (19% on F2 and 16% on F1), 32% on Cu and 25% on V. A mode can be low because its atoms are heavy, so these shares needn't show which atom is held most loosely.", "At 600 K its phonons are strongly damped. Heat then also shifts their frequencies, which is left out, and can change the value by a third or more.", "A separate calculation of its harmonic spectrum, by frozen waves, found no imaginary mode at its own wavevectors.", "The remaining notes are on the crystal's structure and ground state.", "Without a U, the gap in r²SCAN of a compound with moments on an open d shell can be several times too narrow."]}, "run_times": {"this_property": ["Drawing of randomly displaced supercells: 2 s on 4 vCPUs (AMD EPYC).", "r²SCAN single point, 172 runs (spin-polarised): from 11 s (32 atoms, 12 k-points) to 57 s (40 atoms, 30 k-points) on 16 vCPUs (AMD EPYC), summing to 63 min.", "r²SCAN single point, 10 runs (24 atoms, 18 k-points, spin-polarised): 15 to 35 s each on 4 vCPUs (AMD EPYC), summing to 4.3 min.", "PBEsol+U single point, 4 runs (8 atoms, spin-polarised): from 7 s to 11 s (both of those: 120 k-points) on 4 vCPUs (AMD EPYC), summing to 34 s.", "PBEsol+U single point (8 atoms, 392 k-points, spin-polarised): 15 s on 16 vCPUs (AMD EPYC).", "PBEsol+U search for the lowest filling of the orbitals, 2 runs (8 atoms, 3×3×3 k-mesh, spin-polarised, light settings): 6 to 14 s each on 4 vCPUs (AMD EPYC).", "PBEsol+U relaxation (8 atoms, 120 k-points, spin-polarised, 8 steps): 12 s on 16 vCPUs (AMD EPYC).", "PBEsol+U single point with band energies, 2 runs (8 atoms, 392 k-points, spin-polarised): 13 s (bands at 31 k-points) and 16 s (bands at 317 k-points) on 16 vCPUs (AMD EPYC).", "PBEsol+U DFPT permittivity and Born charges with their ground state (8 atoms, 240 k-points, further k-points of its own for the field's response, spin-polarised): 42 s on 16 vCPUs (AMD EPYC).", "phono3py and FourPhonon, phonon Boltzmann transport with three-phonon scattering and randomly sampled four-phonon processes, after a fit of force constants to given forces (8 atoms, 1,331 three-phonon q-points): 10 min on 16 vCPUs (AMD EPYC).", "Together these used 20 vCPU-hours."]}}